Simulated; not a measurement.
{"formula": "BaCr10S16", "space_group": "P-1", "property": "surface energy and band edges", "of": {"face": "(0 1 0)", "terminations": ["2 S, with 2 Cr at 1.26 Å beneath it as cut", "2 S, with BaCr2 at 1.31 Å beneath it as cut"]}, "method": {"name": "r²SCAN on a slab, with HSE06 for the band edges that are marked so", "program": "dft", "known_error": "Magnets with a gap are untested, and on ten faces of other crystals ionisation energies were on average 0.8 eV too low in r²SCAN and 0.4 eV off in HSE06, and up to 1.7 and 1.1 too low."}, "notes": ["The slab was started in the crystal's magnetic order, and no other was tried at the face.", "The band edges are the crystal's own, and leave out the face's states in the gap, which either side may hold.", "The moments are sizes, for each element's outermost atoms, however deep those lie. Each is within a sphere whose radius is about 0.4 of its atom's shortest bond, so a change in that bond at the face changes the value by that alone.", "The cut parts a slightly buckled plane of atoms, and a face that ends in the whole plane can have very different values.", "The cut breaks 10.1 Cr–S (2.36 to 2.45 Å) and 6.7 Ba–S (3.29 to 3.49 Å) bonds per nm², for the two new faces together.", "The slab's two sides differ, so its energy and stress are their means, and any pair of numbers is in the order of the terminations.", "The slab's atoms weren't shaken in DFT, so any distortion that orders the orbitals at the face may have been missed. In our tests with a U on six faces whose ions have a choice of orbitals, shaking lowered two surface energies, by 12 and 23%.", "The slab is bare and stoichiometric. A learned potential (PET-OMat) chose its cut and starting positions, from which r²SCAN relaxed it, with its middle held. A reconstruction may have been missed.", "The remaining notes are on the crystal's structure and ground state.", "r²SCAN can choose the wrong magnetic order, or give one to a crystal that really has none."], "caution": "Some of these results are doubtful; see the notes after them.", "values": {"mean_surface_energy_J_per_m2": 0.91, "ionisation_energy_eV": [6.77, 6.16], "electron_affinity_eV": [5.45, 4.84], "ionisation_energy_hse06_eV": [7.12, 6.7], "electron_affinity_hse06_eV": [5.07, 4.66], "filled_surface_states_above_valence_top_eV": 0.67, "mean_tensile_surface_stress_averaged_over_directions_N_per_m": 0.5, "outer_atoms_move_out_from_slab_middle_A": [{"S": 0.07}, {"S": {"least": -0.14, "greatest": 0.0}}], "moment_within_spheres_of_topmost_atoms_μB": [{"Cr": 2.76}, {"Cr": 2.61}], "their_moment_within_spheres_in_the_crystal_μB": [{"Cr": 2.66}, {"Cr": 2.63}]}, "structure": {"cell": {"a": 6.909, "b": 9.1, "c": 9.274, "alpha": 71.96, "beta": 68.11, "gamma": 79.05}, "sites": [["Ba", "1a", 0, 0, 0], ["Cr", "1b", 0, 0, 0.5], ["Cr", "1f", 0.5, 0, 0.5], ["Cr", "2i", 0.1604, 0.3161, 0.5208], ["Cr", "2i", 0.1836, 0.5863, 0.8383], ["Cr", "2i", 0.3161, 0.4087, 0.1622], ["Cr", "2i", 0.3405, 0.6829, 0.4775], ["S", "2i", 0.0406, 0.5226, 0.6581], ["S", "2i", 0.1297, 0.8296, 0.325], ["S", "2i", 0.1585, 0.335, 0.0121], ["S", "2i", 0.2104, 0.8479, 0.6554], ["S", "2i", 0.2892, 0.1521, 0.3458], ["S", "2i", 0.338, 0.662, 0.9891], ["S", "2i", 0.3692, 0.1705, 0.675], ["S", "2i", 0.46, 0.4778, 0.3417]], "relaxed_in": "r²SCAN", "starting_structure": "a calculated one from the Materials Project", "slab": {"atoms": 81, "thickness_A": 25.9, "surface_cell": {"a": 6.91, "b": 9.27, "gamma": 68.1}}}, "ground_state": {"method": "r²SCAN", "program": "dft", "energy_above_hull_meV_per_atom": 0, "magnetic_order": "ferrimagnetic"}, "notes_on_the_results": {"notes": ["Another cut of this face, which the learned potential puts about as low or lower, wasn't calculated to the end or failed a check.", "The remaining notes are on the crystal's structure and ground state.", "Its opposed Cr moments are equal, as in an antiferromagnet, and it counts as ferrimagnetic only because no symmetry relates their sites.", "In its magnetic order, a distortion shifts atoms by up to 0.06 Å, which is averaged out in the structure that is given.", "Without a U, the gap in r²SCAN of a compound with moments on an open d shell can be several times too narrow."]}, "run_times": {"this_property": ["The learned potential PET-OMat, first guess at the structure, which DFT may not use (27 atoms): 10 s on 4 vCPUs (AMD EPYC).", "The learned potential PET-OMat, screening and relaxations of candidate slabs, 7 runs: from 10 s (at most 96 atoms) to 3.3 min (at most 200 atoms, 1 face) on 16 vCPUs, summing to 12 min.", "r²SCAN single point, 26 runs (spin-polarised): from 20 s (27 atoms, 3×3×3 k-mesh) to 13 min (27 atoms, 480 k-points) on 16 vCPUs, summing to 91 min.", "r²SCAN single point, 2 runs (243 atoms, 3 k-points, spin-polarised, cell with vacuum): 7.2 to 7.3 min each on 32 vCPUs (AMD EPYC).", "r²SCAN single point, out of memory, 2 runs (243 atoms, 16 k-points, spin-polarised, cell with vacuum): 24 to 25 s each on 16 vCPUs (AMD EPYC).", "r²SCAN relaxation in a fixed cell, 2 runs (spin-polarised, cell with vacuum, 5 steps): 62 s (54 atoms, 6 k-points) and 3.2 min (81 atoms, 12 k-points) on 16 vCPUs (AMD EPYC).", "r²SCAN single point with band energies, 2 runs (spin-polarised): 18 s (27 atoms, 18 k-points, bands at 1 k-point) and 4.9 min (81 atoms, 20 k-points, bands at 17 k-points, cell with vacuum) on 16 vCPUs (AMD EPYC).", "HSE06 single point with band energies (27 atoms, 18 k-points, bands at 5 k-points, spin-polarised): 71 s on 32 vCPUs (AMD EPYC).", "HSE06 single point (54 atoms, 6 k-points, spin-polarised, cell with vacuum): 7.2 min on 16 vCPUs (AMD EPYC).", "Together these used 40 vCPU-hours.", "These runs were for 9 cuts of its faces together."]}}